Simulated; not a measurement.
{"series": "Wet etching by HF, with 3 further water molecules: Si(OH)–CH₂SiH₃, with OH or CH₂SiH₃ on the centre", "what_changes": "the number of CH₂SiH₃ groups on the centre", "about": "These values are gathered from the members' own records, and the series may have further members that aren't given here. A pair of members is compared in the methods that have both. The methods disagree on it if two put it in opposite orders, each by more than any stated margin, and it's otherwise too close to tell if one is within that margin. Signs are counted likewise. A percentage is null where the mean size is within the margin. Agreement between methods doesn't show that they're right.", "quantities": [{"quantity": "the free-energy barrier at 25 °C, in kJ/mol, as the largest rise from the separate reactants, their complex or an intermediate", "methods_and_checks": ["Each cluster is a free molecule, whose name gives the bond that breaks after a dash, or as atoms 1 and 2 of its SMILES, and one step's rate isn't a film's etch rate. The functionals' values are def2-TZVPD single points by PySCF 2.15.1, in SMD water unless another continuum is named, on B3LYP-D4's structures, which a learned potential proposed, and with B3LYP-D4's vibrations. Any CCSD(T) is Psi4 1.11's DLPNO, with MP2's correction to the basis limit and ωB97M-V's solvation. The separate reactants are the cluster alone, and the etchant with its waters, each at 1 mol/L but for water, which is pure. Every method's barrier is along the path whose top is the lowest found by ωB97M-V, though it may start from a minimum beside that path, and every method's highest free energy is on that same path, which needn't be the lowest by the other methods. These calculations missed their check against measurements. ωB97M-V's barriers are 13 kJ/mol (17%) off on average for molecules in water, and order 49 of 53 clearly different pairs rightly, but its differences are about as far off as the measured ones are large. Against films' etch rates it's 27 kJ/mol (30%) off for Si, Ge and their compounds, and 44 (54%) too low for metals' oxides. It orders only 24 of 35 clear pairs of films rightly, and wrongly makes nitride faster than silica in dilute HF, and Ge slower than Si in H₂O₂."], "members": [{"member": "Si(OH)₃–CH₂SiH₃", "note": "Dissociative.", "ωB97M-V": 156.4, "PBE0-D3(BJ)": 148.8, "r²SCAN-D4": 137.4, "LC-ωPBE-D3(BJ)": 157.5, "CCSD(T)": 166.7, "ωB97M-V in C-PCM": 162.3}, {"member": "Si(CH₂SiH₃)(OH)₂–CH₂SiH₃", "note": "Dissociative.", "ωB97M-V": 147.9, "PBE0-D3(BJ)": 143.3, "r²SCAN-D4": 133.2, "LC-ωPBE-D3(BJ)": 147.6, "ωB97M-V in C-PCM": 154.8}, {"member": "Si(CH₂SiH₃)₂(OH)–CH₂SiH₃", "note": "Dissociative.", "ωB97M-V": 149.3, "PBE0-D3(BJ)": 145.8, "r²SCAN-D4": 134.6, "LC-ωPBE-D3(BJ)": 151.3, "ωB97M-V in C-PCM": 154.6}], "agreement": {"margin": 4.0, "all methods": {"on_each_member's_sign": {"agree": 3, "disagree": 0}, "on_each_pair's_order": {"agree": 1, "disagree": 0, "too_close_to_tell": 2}}, "PBE0-D3(BJ) against ωB97M-V": {"on_each_member's_sign": {"agree": 3, "disagree": 0}, "on_each_pair's_order": {"agree": 1, "disagree": 0, "too_close_to_tell": 2}, "mean_difference": -5.23, "mean_absolute_difference_as_percent_of_the_mean_size": 3.5, "mean_absolute_difference_in_changes_between_members_as_percent_of_their_mean_size": 48.2}, "r²SCAN-D4 against ωB97M-V": {"on_each_member's_sign": {"agree": 3, "disagree": 0}, "on_each_pair's_order": {"agree": 1, "disagree": 0, "too_close_to_tell": 2}, "mean_difference": -16.1, "mean_absolute_difference_as_percent_of_the_mean_size": 10.7, "mean_absolute_difference_in_changes_between_members_as_percent_of_their_mean_size": 50.6}, "LC-ωPBE-D3(BJ) against ωB97M-V": {"on_each_member's_sign": {"agree": 3, "disagree": 0}, "on_each_pair's_order": {"agree": 2, "disagree": 0, "too_close_to_tell": 1}, "mean_difference": 0.933, "mean_absolute_difference_as_percent_of_the_mean_size": 0.7, "mean_absolute_difference_in_changes_between_members_as_percent_of_their_mean_size": 27.1}, "ωB97M-V in C-PCM against ωB97M-V": {"on_each_member's_sign": {"agree": 3, "disagree": 0}, "on_each_pair's_order": {"agree": 2, "disagree": 0, "too_close_to_tell": 1}, "mean_difference": 6.03, "mean_absolute_difference_as_percent_of_the_mean_size": 4.0, "mean_absolute_difference_in_changes_between_members_as_percent_of_their_mean_size": 18.8}}}, {"quantity": "the path's highest free energy above the separate reactants at 25 °C, in kJ/mol", "methods_and_checks": ["Each cluster is a free molecule, whose name gives the bond that breaks after a dash, or as atoms 1 and 2 of its SMILES, and one step's rate isn't a film's etch rate. The functionals' values are def2-TZVPD single points by PySCF 2.15.1, in SMD water unless another continuum is named, on B3LYP-D4's structures, which a learned potential proposed, and with B3LYP-D4's vibrations. Any CCSD(T) is Psi4 1.11's DLPNO, with MP2's correction to the basis limit and ωB97M-V's solvation. The separate reactants are the cluster alone, and the etchant with its waters, each at 1 mol/L but for water, which is pure. Every method's barrier is along the path whose top is the lowest found by ωB97M-V, though it may start from a minimum beside that path, and every method's highest free energy is on that same path, which needn't be the lowest by the other methods. These calculations missed their check against measurements. ωB97M-V's barriers are 13 kJ/mol (17%) off on average for molecules in water, and order 49 of 53 clearly different pairs rightly, but its differences are about as far off as the measured ones are large. Against films' etch rates it's 27 kJ/mol (30%) off for Si, Ge and their compounds, and 44 (54%) too low for metals' oxides. It orders only 24 of 35 clear pairs of films rightly, and wrongly makes nitride faster than silica in dilute HF, and Ge slower than Si in H₂O₂."], "members": [{"member": "Si(OH)₃–CH₂SiH₃", "ωB97M-V": 156.4, "PBE0-D3(BJ)": 148.8, "r²SCAN-D4": 137.4, "LC-ωPBE-D3(BJ)": 157.5, "CCSD(T)": 166.7, "ωB97M-V in C-PCM": 162.3}, {"member": "Si(CH₂SiH₃)(OH)₂–CH₂SiH₃", "ωB97M-V": 147.9, "PBE0-D3(BJ)": 143.3, "r²SCAN-D4": 133.2, "LC-ωPBE-D3(BJ)": 147.6, "ωB97M-V in C-PCM": 154.8}, {"member": "Si(CH₂SiH₃)₂(OH)–CH₂SiH₃", "ωB97M-V": 149.3, "PBE0-D3(BJ)": 145.8, "r²SCAN-D4": 134.6, "LC-ωPBE-D3(BJ)": 151.3, "ωB97M-V in C-PCM": 154.6}], "agreement": {"margin": 4.0, "all methods": {"on_each_member's_sign": {"agree": 3, "disagree": 0}, "on_each_pair's_order": {"agree": 1, "disagree": 0, "too_close_to_tell": 2}}, "PBE0-D3(BJ) against ωB97M-V": {"on_each_member's_sign": {"agree": 3, "disagree": 0}, "on_each_pair's_order": {"agree": 1, "disagree": 0, "too_close_to_tell": 2}, "mean_difference": -5.23, "mean_absolute_difference_as_percent_of_the_mean_size": 3.5, "mean_absolute_difference_in_changes_between_members_as_percent_of_their_mean_size": 48.2}, "r²SCAN-D4 against ωB97M-V": {"on_each_member's_sign": {"agree": 3, "disagree": 0}, "on_each_pair's_order": {"agree": 1, "disagree": 0, "too_close_to_tell": 2}, "mean_difference": -16.1, "mean_absolute_difference_as_percent_of_the_mean_size": 10.7, "mean_absolute_difference_in_changes_between_members_as_percent_of_their_mean_size": 50.6}, "LC-ωPBE-D3(BJ) against ωB97M-V": {"on_each_member's_sign": {"agree": 3, "disagree": 0}, "on_each_pair's_order": {"agree": 2, "disagree": 0, "too_close_to_tell": 1}, "mean_difference": 0.933, "mean_absolute_difference_as_percent_of_the_mean_size": 0.7, "mean_absolute_difference_in_changes_between_members_as_percent_of_their_mean_size": 27.1}, "ωB97M-V in C-PCM against ωB97M-V": {"on_each_member's_sign": {"agree": 3, "disagree": 0}, "on_each_pair's_order": {"agree": 2, "disagree": 0, "too_close_to_tell": 1}, "mean_difference": 6.03, "mean_absolute_difference_as_percent_of_the_mean_size": 4.0, "mean_absolute_difference_in_changes_between_members_as_percent_of_their_mean_size": 18.8}}}, {"quantity": "the free energy of the whole reaction with the neutral reagent, between separate molecules with no explicit water at 25 °C, in kJ/mol", "methods_and_checks": ["Each cluster is a free molecule, whose name gives the bond that breaks after a dash, or as atoms 1 and 2 of its SMILES, and one step's rate isn't a film's etch rate. The functionals' values are def2-TZVPD single points by PySCF 2.15.1, in SMD water unless another continuum is named, on B3LYP-D4's structures, which a learned potential proposed, and with B3LYP-D4's vibrations. Any CCSD(T) is Psi4 1.11's DLPNO, with MP2's correction to the basis limit and ωB97M-V's solvation. The separate reactants are the cluster alone, and the etchant with its waters, each at 1 mol/L but for water, which is pure.", "Against eight measured equilibria, ωB97M-V's net reactions are 28 kJ/mol (109%) too favourable for the four in which HF replaces a borate's OH, and 6 (47%) off on average for the rest.", "Against the NBS tables (Wagman et al., J. Phys. Chem. Ref. Data 11, Suppl. 2, 1982), ωB97M-V in SMD hydrates a lone HF 14 kJ/mol (43%) too weakly, and a water 4 kJ/mol (16%) too strongly, which by itself makes the side with HF too high."], "members": [{"member": "Si(OH)₃–CH₂SiH₃", "ωB97M-V": -129.9, "PBE0-D3(BJ)": -123.0, "r²SCAN-D4": -136.6, "LC-ωPBE-D3(BJ)": -122.5, "CCSD(T)": -131.2, "ωB97M-V in C-PCM": -133.5}, {"member": "Si(CH₂SiH₃)(OH)₂–CH₂SiH₃", "ωB97M-V": -137.1, "PBE0-D3(BJ)": -128.5, "r²SCAN-D4": -142.6, "LC-ωPBE-D3(BJ)": -128.8, "CCSD(T)": -136.2, "ωB97M-V in C-PCM": -141.2}, {"member": "Si(CH₂SiH₃)₂(OH)–CH₂SiH₃", "ωB97M-V": -137.7, "PBE0-D3(BJ)": -127.5, "r²SCAN-D4": -143.9, "LC-ωPBE-D3(BJ)": -126.8, "CCSD(T)": -136.3, "ωB97M-V in C-PCM": -142.0}], "agreement": {"margin": 4.0, "all methods": {"on_each_member's_sign": {"agree": 3, "disagree": 0}, "on_each_pair's_order": {"agree": 2, "disagree": 0, "too_close_to_tell": 1}}, "PBE0-D3(BJ) against ωB97M-V": {"on_each_member's_sign": {"agree": 3, "disagree": 0}, "on_each_pair's_order": {"agree": 2, "disagree": 0, "too_close_to_tell": 1}, "mean_difference": 8.57, "mean_absolute_difference_as_percent_of_the_mean_size": 6.4, "mean_absolute_difference_in_changes_between_members_as_percent_of_their_mean_size": 42.3}, "r²SCAN-D4 against ωB97M-V": {"on_each_member's_sign": {"agree": 3, "disagree": 0}, "on_each_pair's_order": {"agree": 2, "disagree": 0, "too_close_to_tell": 1}, "mean_difference": -6.13, "mean_absolute_difference_as_percent_of_the_mean_size": 4.5, "mean_absolute_difference_in_changes_between_members_as_percent_of_their_mean_size": 15.4}, "LC-ωPBE-D3(BJ) against ωB97M-V": {"on_each_member's_sign": {"agree": 3, "disagree": 0}, "on_each_pair's_order": {"agree": 2, "disagree": 0, "too_close_to_tell": 1}, "mean_difference": 8.87, "mean_absolute_difference_as_percent_of_the_mean_size": 6.6, "mean_absolute_difference_in_changes_between_members_as_percent_of_their_mean_size": 44.9}, "CCSD(T) against ωB97M-V": {"on_each_member's_sign": {"agree": 3, "disagree": 0}, "on_each_pair's_order": {"agree": 2, "disagree": 0, "too_close_to_tell": 1}, "mean_difference": 0.333, "mean_absolute_difference_as_percent_of_the_mean_size": 0.9, "mean_absolute_difference_in_changes_between_members_as_percent_of_their_mean_size": 34.6}, "ωB97M-V in C-PCM against ωB97M-V": {"on_each_member's_sign": {"agree": 3, "disagree": 0}, "on_each_pair's_order": {"agree": 2, "disagree": 0, "too_close_to_tell": 1}, "mean_difference": -4.0, "mean_absolute_difference_as_percent_of_the_mean_size": 3.0, "mean_absolute_difference_in_changes_between_members_as_percent_of_their_mean_size": 9.0}}}]}